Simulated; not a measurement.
{"formula": "CaLa3Cu4", "space_group": "P4/mmm", "property": "Bader charges", "method": {"name": "r²SCAN, with Bader's analysis of the density", "program": "our DFT code", "known_error": "In our tests on over 100 crystals, our DFT code's and VASP's mean charges of an element differed by 0.01 e in the median, and by about 0.3 e at most, in perchlorates, where our DFT code's match a calculation with all the electrons."}, "notes": ["A Bader charge is not an oxidation state: in a salt it's usually smaller, and in an alloy it also counts how the atoms share the space.", "Our own script averages the atoms' charges, and gives any maximum of the density on a bond between two like atoms of a non-metal or metalloid to those atoms.", "Electrons between the atoms, as in an electride, count as an atom's unless the density has a maximum there."], "structure": {"cell": {"a": 5.126, "c": 7.221}, "sites": [["Ca", "1a", 0, 0, 0], ["La", "1b", 0, 0, 0.5], ["La", "1c", 0.5, 0.5, 0], ["La", "1d", 0.5, 0.5, 0.5], ["Cu", "4i", 0, 0.5, 0.2534]], "relaxed_in": "r²SCAN", "starting_structure": "a calculated one from the Alexandria database"}, "values": {"mean_charges_e": {"Ca": 1.3, "La": 1.19, "Cu": -1.22}, "mean_basin_volumes_Å3": {"Ca": 14.9, "La": 24.2, "Cu": 25.6}}, "ground_state": {"method": "r²SCAN", "program": "our DFT code", "energy_above_hull_meV_per_atom": 56, "magnetic_order": "none"}, "run_times": {"this_property": ["Our DFT code, r²SCAN single point with Bader charges (8 atoms, 490 k-points): 37 s on 4 vCPUs (Intel Xeon)."]}}